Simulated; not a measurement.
{"formula": "Co2AsP", "space_group": "P2_1/m", "property": "relaxed structure and formation energy", "method": {"name": "r²SCAN", "program": "dft", "known_error": "On magnetic metals in our tests, it missed measured formation enthalpies by 0.08 eV per atom and volumes by 2% on average. Its competing phases and elements may have used any of our builds. Put on one zero, their energies agreed within 0.13 meV per atom in nine of ten, but about one magnetic run in fifty ended in another state."}, "notes": ["A learned potential took the relaxation's first steps, and DFT finished it. No distortion of lower symmetry was looked for, except any that an order of spins or orbitals brings, so the crystal may be unstable against one.", "The hull is built from a list of measured and predicted phases of these elements, in the same method. Most of those were relaxed by a learned potential and then loosely by DFT, which in a few left the potential's cell as it was.", "In our tests the cohesive energies of 22 transition metals missed by 0.4 eV per atom on average, and a compound carries its elements' errors in proportion.", "The states at the Fermi level are averaged over about 0.1 eV.", "A label such as Co1 counts that element's sites, in the structure's order.", "Our list of phases has no other structure of this formula, so none was compared.", "r²SCAN puts the magnetic metals Cr, Fe and Co too low in energy beside many of their compounds, so one that has been made can seem unstable, most of all where that element is among its competing phases. In our tests, the formation energies of CoSb, Co₂P, Zr₂Co, HfCo₂, FeGe, FeSi and Cr₃Si lay about 0.1 to 0.2 eV per atom above measured ones, but those of Pt's alloys with Cr or Fe (CrPt₃, FePt, FePt₃ and Fe₃Pt) lay about as far below.", "r²SCAN can give a metal moments that are too large, or that the real one lacks, and can choose the wrong order."], "structure": {"cell": {"a": 5.1, "b": 3.355, "c": 5.745, "beta": 90.14}, "sites": [["Co", "2e", 0.0014, 0.25, 0.3126], ["Co", "2e", 0.4942, 0.25, 0.2245], ["As", "2e", 0.2022, 0.25, 0.9137], ["P", "2e", 0.6994, 0.25, 0.5801]], "relaxed_in": "r²SCAN", "before_relaxation": {"source": "a calculated one from the Open Quantum Materials Database", "space_group": "P2_1/m", "cell": {"a": 5.134, "b": 3.37, "c": 5.738, "beta": 90.19}, "sites": [["Co", "2e", 0.0038, 0.25, 0.3176], ["Co", "2e", 0.4951, 0.25, 0.2181], ["As", "2e", 0.1989, 0.25, 0.9116], ["P", "2e", 0.697, 0.25, 0.5824]]}}, "values": {"formation_energy_eV_per_atom": -0.344, "energy_above_hull_meV_per_atom": 63, "cohesive_energy_eV_per_atom": 4.27, "band_gap_eV": 0.0, "states_at_fermi_level_per_eV_per_atom": 0.31, "unenhanced_sommerfeld_coefficient_mJ_per_K2_per_mol_of_atoms": 0.73, "density_g_per_cm3": 7.56, "volume_Å3_per_atom": 12.29, "magnetic_order": "ferromagnetic", "kind_of_order_is_decided_in_this_method": true, "net_moment_μB_per_formula_unit": 0.64, "dimensions_of_bonding": 3, "is_polar": false, "nearest_neighbours_Å": {"Co–P": 2.18, "Co–As": 2.32}, "neighbours": {"Co1": "3 P (1 at 2.18 and 2 at 2.35 Å), 3 As (2 at 2.36 and 1 at 2.51 Å) and 4 Co (1 at 2.57, 1 at 2.63 and 2 at 2.73 Å) [CoP₃As₃ octahedron, angles 71 to 106°]", "Co2": "3 P (2 at 2.25 and 1 at 2.29 Å), 3 As (1 at 2.32 and 2 at 2.42 Å) and 2 Co at 2.57 and 2.63 Å [CoP₃As₃ octahedron, angles 76 to 99°]", "As": "6 Co at 2.32 to 2.51 Å", "P": "6 Co at 2.18 to 2.35 Å"}, "lowest_mixture_of_other_formulas": [{"formula": "Co2P", "space_group": "Fm-3m", "share_of_atoms": 0.5, "formation_energy_eV_per_atom": -0.455, "structure_is_by_analogy": true}, {"formula": "CoAs3", "space_group": "Im-3", "share_of_atoms": 0.333, "formation_energy_eV_per_atom": -0.285, "structure_is_from": "the Materials Project"}, {"formula": "CoP", "space_group": "Pnma", "share_of_atoms": 0.167, "formation_energy_eV_per_atom": -0.505, "structure_is_from": "the Materials Project"}], "energy_above_that_mixture_meV_per_atom": 63}, "notes_on_the_results": {"notes": ["Through its 3 As and 3 P, each Co shares faces with 2 Co, edges with 6 Co, and corners with 12 Co (Co–P/As–Co 122 to 135°).", "The formation energy is relative to ferromagnetic fcc Co (lower in r²SCAN than its usual form), black As (not its usual form) and black P (measured enthalpies usually start from red P or else from white P, which lies higher).", "The Co₂P in the mixture lies 50 meV per atom below a measured form, which is in space group Pnma (COD 9009202)."]}, "run_times": {"relaxation_and_ground_state": ["The learned potential PET-OMat, first guess at the structure, which DFT may not use (8 atoms): 7 s on 4 vCPUs (AMD EPYC).", "r²SCAN single point, 2 runs (8 atoms): 12 s (450 k-points, light settings) and 14 s (90 k-points, spin-polarised) on 4 vCPUs (AMD EPYC).", "r²SCAN single point, 30 runs (spin-polarised): from 6 s (8 atoms, 480 k-points, light settings) to 33 s (16 atoms, 420 k-points) on 16 vCPUs (AMD EPYC), summing to 8.5 min.", "r²SCAN relaxation, 3 runs (spin-polarised): from 25 s (8 atoms, 400 k-points, 7 steps) to 70 s (16 atoms, 420 k-points, 7 steps) on 16 vCPUs (AMD EPYC), summing to 2.2 min.", "r²SCAN single point, 3 runs (8 atoms, 450 k-points, spin-polarised, light settings): 22 to 41 s each on 16 vCPUs (AMD EPYC), summing to 1.7 min.", "r²SCAN single point with band energies (8 atoms, 840 k-points, bands at 572 k-points, spin-polarised): 25 s on 16 vCPUs (AMD EPYC).", "Together these used 3.5 vCPU-hours."]}}